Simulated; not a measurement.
{"formula": "Rb4CdCl6", "space_group": "R-3c", "property": "large polarons", "method": {"name": "r²SCAN+rVV10, by Fröhlich's model and Feynman's solution of it, from the band masses, the Born charges and the vibrations at Γ, with the response to a field in r²SCAN", "program": "dft", "known_error": "In our tests on six simple semiconductors and halides, the electrons' coupling lay within 20% of the value that follows from measurements in five (listed by Devreese, arXiv:cond-mat/0004497) and was half of it in CuCl (whose measured phonon we took from memory), and holes, edges of d or f bands and compounds of Pb, Bi or Po weren't tested."}, "notes": ["Masses are in electron masses, at the polar phonons' energy from each band edge, and α is the Fröhlich coupling. The model leaves out short-range forces, which can trap a carrier whatever its α.", "Here k is in the reciprocal vectors of the cell that is given.", "The remaining notes are on the crystal's structure and ground state.", "The gap of a halide in r²SCAN+rVV10 is typically 25 to 35% too narrow, by our tests."], "values": {"electron_frohlich_coupling": 3.59, "electron_polaron_binding_meV": 87, "electron_polaron_mass_m_e": 1.1, "hole_frohlich_coupling": null, "hole_polaron_binding_meV": null, "hole_polaron_mass_m_e": null, "mean_longitudinal_polar_phonon_meV": 23}, "structure": {"cell": {"a": 12.319, "c": 15.5}, "sites": [["Rb", "6a", 0, 0, 0.25], ["Rb", "18e", 0.374, 0, 0.25], ["Cd", "6b", 0, 0, 0], ["Cl", "36f", 0.0281, 0.1884, 0.401]], "relaxed_in": "r²SCAN+rVV10", "starting_structure": "a measured one from the Crystallography Open Database"}, "ground_state": {"method": "r²SCAN+rVV10", "program": "dft", "energy_above_hull_meV_per_atom": 0, "magnetic_order": "none"}, "notes_on_the_results": {"notes": ["ε∞ is 2.56 and ε₀ is 5.48, and 1/ε∞ − 1/ε₀, as a mean over directions, is 0.208. The longitudinal polar modes that screen most lie between 17 and 26 meV.", "Electrons, at Γ: the conductivity mass is 0.50, and α uses ⟨√m⟩² = 0.49. Summed over the polar modes, α is 3.59, and with a mean phonon of 23 meV the length √(ħ/2mω) is 18.3 Å. The polaron is bound by 86.9 meV, and its mass is 1.1.", "Holes, at the zone-boundary point k = (0, 0.5, 1): the conductivity mass is 4.8, and α uses ⟨√m⟩² = 4.4. Summed over the polar modes, α is 10.69, and with a mean phonon of 23 meV the length √(ħ/2mω) is 6.1 Å. The polaron is bound by 346 meV, and its mass is 1900. With the band's anisotropy, the coupling adds to the polaron's mass, to first order, as α = 15.56 would in a round band. By direction and band, the masses run from about 1.5 to 31 or more, so one mass stands for them only roughly. The polaron's binding and mass are unsure, since so strongly coupled a carrier may well trap itself and hop, which a large polaron's model doesn't describe. None of these numbers for the holes counts as a value, since in some directions their band turns back short of the energy at which its mass is fitted, so that the fitted masses jump from one direction to the next.", "Each band within 0.12 eV of an edge is calculated out to 0.4 Å⁻¹ from it, and interpolated smoothly between the calculated directions. The conductivity mass is from the carriers' mean squared speed in those bands, by Boltzmann's weights. Their kT is set to two fifths of the phonons' energy, so that a parabolic band's current would be carried at that energy.", "For the coupling and the range of masses, a band is taken as a parabola in each direction, which understates α and the polaron's mass where it flattens further out. Where it doesn't reach the phonons' energy, the parabola is fitted where it comes nearest to that, and is rough. In the coupling, a split-off band counts by its Boltzmann factor at 300 K, or is left out if it's over 0.04 eV away and flat in some direction. A polaron's mass is the conductivity mass times the factor that Feynman's whole solution gives for the ellipsoid that best fits its band."]}, "run_times": {"this_property": ["r²SCAN+rVV10 finite-difference Γ-point phonons with their ground state (22 atoms, 3×3×3 k-mesh): 2.5 min on 16 vCPUs (Intel Xeon).", "r²SCAN DFPT permittivity and Born charges with their ground state (22 atoms, 3×3×3 k-mesh, further k-points of its own for the field's response): 20 s on 16 vCPUs (AMD EPYC).", "r²SCAN+rVV10 single point with band energies, 2 runs (22 atoms, 3×3×3 k-mesh): 19 s (bands at 56 k-points) and 28 s (bands at 105 k-points) on 16 vCPUs (AMD EPYC).", "Together these used 58 vCPU-minutes."]}}